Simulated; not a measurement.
{"formula": "YFe4P2", "space_group": "P4_2/mnm", "property": "Bader charges", "method": {"name": "r²SCAN, with Bader's analysis of the density", "program": "our DFT code", "known_error": "In our tests on over 100 crystals, our DFT code's and VASP's mean charges of an element differed by 0.01 e in the median, and by about 0.3 e at most, in perchlorates, where our DFT code's match a calculation with all the electrons."}, "notes": ["A Bader charge is not an oxidation state: in a salt it's usually smaller, and in an alloy it also counts how the atoms share the space.", "Our own script averages the atoms' charges, and gives any maximum of the density on a bond between two like atoms of a non-metal or metalloid to those atoms.", "Electrons between the atoms, as in an electride, count as an atom's unless the density has a maximum there.", "The remaining notes are on the crystal's structure and ground state.", "r²SCAN puts the magnetic metals Cr, Fe and Co too low in energy beside many of their compounds, so one that has been made can seem unstable, most of all where that element is among its competing phases.", "r²SCAN can give a metal moments that are too large, or that the real one lacks, and can choose the wrong order."], "values": {"mean_charges_e": {"Y": 1.69, "Fe": 0.25, "P": -1.35}, "mean_basin_volumes_Å3": {"Y": 13.9, "Fe": 11.8, "P": 17.9}}, "structure": {"cell": {"a": 7.343, "c": 3.604}, "sites": [["Y", "2a", 0, 0, 0], ["Fe", "8i", 0.1583, 0.5838, 0], ["P", "4f", 0.2852, 0.2852, 0]], "relaxed_in": "r²SCAN", "starting_structure": "a calculated one, made by putting other elements into a structure from the Materials Project or the Crystallography Open Database and relaxing it with the learned potential PET-OMat"}, "ground_state": {"method": "r²SCAN", "program": "our DFT code", "energy_above_hull_meV_per_atom": 40, "magnetic_order": "ferromagnetic"}, "run_times": {"this_property": ["Our DFT code, r²SCAN single point with Bader charges (14 atoms, 448 k-points, spin-polarised): 28 s on 16 vCPUs (AMD EPYC)."]}}